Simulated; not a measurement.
{"material": "amorphous Sn₅₆In₄₄ oxide", "nominal_atomic_percent": {"In": 15.83, "O": 64.03, "Sn": 20.14}, "how_its_cells_were_made": "The learned potential PET-MAD-S 1.6 cooled 6 melts of about 101 atoms (starting temperature 3400 to 4300 K) at 75 to 280 K/ps, with its pressure corrected to DFT's, to 45% of their starting temperature, and then to 300 K in a few ps. VASP, in r²SCAN+rVV10 without spin, then relaxed each glass's atoms and volume at 0 K. Springs kept the hot anions from pairing. So fast a quench leaves more disorder than a real glass has, and the composition may really crystallise or unmix.", "cells": 6, "density": {"method": "The volume that VASP's r²SCAN+rVV10 gave after the learned potential's quench.", "known_error": "It was 4% from the measured density (root mean square) in 45 oxide glasses and dense films.", "g_per_cm3": 6.72}, "thermal_conductivity": {"method": "Calculated by the harmonic theory of Allen and Feldman, in r²SCAN+rVV10 without spin, by our plane-wave PAW DFT code. That relaxed each cell's atoms again at its volume, to 0.003 eV/Å, and found its force constants by perturbation theory, at 500 eV and Γ. They were interpolated to 4×4×4 wavevectors, with the long-ranged forces of the Born charges. A mode's diffusivity sums its couplings to the others by the heat flux, and we gave that sum's delta function a Gaussian's standard deviation of 1 to 1.1 meV, which is four spacings of the lower half of the modes. The modes have Bose–Einstein statistics, and the structure is frozen at every temperature. Anharmonicity, the long free paths of sound waves, any electrons' heat and a film's interfaces are left out.", "known_error": "It usually reads low, and it failed its check on films. For about 55 bulk oxide glasses at room temperature, it gave a median 0.8 of the measured value, and 0.65 to 1.1 for eight in ten. About a quarter of those were measured as diffusivities, which we multiplied by our own heat capacities. For 19 oxide and nitride films the median was 0.8 too, but that range was 0.5 to 1.6, and it predicted the changes between one laboratory's films no better than assuming none. In–Zn and In–Ga–Zn oxides read 0.45 to 0.75, and no oxide of Hf or Zr could be checked. Other temperatures are nearly unchecked, and the cold values can be much lower still, as Si₃N₄'s was at 100 K.", "numerical_tests": "In tests on three to fourteen oxide cells each, other k-points, a higher cutoff or HSE06 moved the value at 300 K by under 2%. Twice the atoms moved Al₂O₃'s by 2%, and SiO₂'s by −1 ± 8%. VASP's force constants, with our own sum, agreed within 3% in two cells.", "cautions": ["Some of these results are doubtful; see the notes after them."], "at_300_k_w_per_m_k": 0.796, "its_standard_error_over_the_cells": 0.01, "by_cell_at_300_k_w_per_m_k": {"1": 0.805, "2": 0.781, "3": 0.764, "4": 0.779, "5": 0.807, "6": 0.839}, "thermal_diffusivity_at_300_k_mm2_per_s": 0.323, "by_temperature_w_per_m_k": {"100 K": 0.432, "150 K": 0.575, "200 K": 0.676, "250 K": 0.746, "300 K": 0.796, "400 K": 0.856, "500 K": 0.888, "600 K": 0.908}, "notes_on_the_results": {"cautions": ["In cell 5, some interpolated modes away from Γ are imaginary, and are left out."]}}, "minimum_thermal_conductivity": {"method": "Cahill and Pohl's formula, for comparison, with the speeds of sound from Voigt's averages of VASP's r²SCAN+rVV10 elastic constants. For those a learned potential proposed how the ions follow a strain.", "known_error": "For about 75 oxides and nitrides, the value at 300 K was a median 1.0 times the measured one, and 0.7 to 1.6 for eight in ten. Such cells' Young's moduli average about a fifth under the measured ones, so the speeds are probably a tenth low.", "longitudinal_and_transverse_speeds_km_per_s": [5.24, 2.67], "at_300_k_w_per_m_k": 0.95, "at_high_temperature_w_per_m_k": 1.1}, "thermodynamics": {"method": "Our harmonic sums over the same r²SCAN+rVV10 modes of our DFT code, at constant volume.", "known_error": "They weren't checked against measurements. They leave out anharmonicity, expansion, the glass transition and the configurational entropy.", "heat_capacity_j_per_g_k": {"100 K": 0.157, "150 K": 0.233, "200 K": 0.291, "250 K": 0.335, "300 K": 0.366, "400 K": 0.406, "500 K": 0.429, "600 K": 0.442}, "vibrational_entropy_at_300_k_j_per_k_and_mole_of_atoms": 20.7, "zero_point_energy_mev_per_atom": 65.5}, "vibrations": {"method": "Our sums over the same harmonic r²SCAN+rVV10 modes and Allen–Feldman diffusivities of our DFT code, with the cells pooled. A participation ratio is 1 where all atoms share a mode's energy equally.", "known_error": "They weren't checked against measurements. In four cells of various glasses, VASP's wavenumbers agreed within about 5 cm⁻¹ (root mean square). So small a cell describes the lowest band poorly, and overstates a localised mode's participation ratio.", "columns": ["per cent of the modes", "their mean diffusivity in mm²/s", "per cent of the conductivity at 300 K", "their mean participation ratio at Γ", "per cent of the infrared intensity at Γ, by the Born charges of every cell"], "by_wavenumber_per_cm": {"0 to 50": [1.6, 0.898, 5.7, 0.14, 0.2], "50 to 100": [8.1, 0.488, 15.8, 0.26, 1.1], "100 to 150": [10.9, 0.433, 18.5, 0.31, 1.9], "150 to 200": [9.7, 0.391, 14.4, 0.37, 4.3], "200 to 250": [9.1, 0.307, 10.2, 0.38, 6.2], "250 to 300": [7.6, 0.225, 6.0, 0.37, 8.0], "300 to 350": [6.2, 0.201, 4.1, 0.29, 10.3], "350 to 400": [6.0, 0.216, 4.0, 0.25, 11.5], "400 to 450": [6.5, 0.255, 4.8, 0.26, 14.4], "450 to 500": [6.6, 0.286, 5.0, 0.29, 11.7], "500 to 550": [6.5, 0.267, 4.2, 0.27, 10.2], "550 to 600": [5.9, 0.236, 3.1, 0.24, 7.0], "600 to 650": [5.5, 0.209, 2.3, 0.2, 5.4], "650 to 700": [4.5, 0.165, 1.4, 0.16, 3.9], "700 to 750": [3.2, 0.08, 0.4, 0.08, 2.2], "750 to 800": [1.7, 0.03, 0.1, 0.04, 1.2], "800 to 850": [0.3, 0.017, 0.0, 0.02, 0.3]}}, "dielectric_response": {"method": "Perturbation theory in r²SCAN+rVV10 by our DFT code, on a shifted 2×2×2 mesh, with the ions' part from the harmonic modes at Γ. One soft mode can dominate that part in a cell, so these are medians over every cell.", "known_error": "These weren't themselves checked against measurements. In 356 oxide cells both constants were a median 2% above those of a method in VASP, whose static constant erred by about 25% against measured oxides. That one was 1.6 to 1.8 times too high for five of nine films with much La or Zr, and only 0.4 to 0.6 of the four highest measured constants, those of Nb₂O₅, SrTa₂O₆, LaLuO₃ and a bismuth borate.", "electronic_dielectric_constant": 4.37, "static_dielectric_constant": 15.2, "mean_born_charges_e": {"In": 3.36, "O": -2.11, "Sn": 4.07}}, "notes_on_the_results": {"remarks": ["3 of the 6 melts showed Bragg peaks at first, and ended amorphous only when cooled again, faster."]}, "run_times": ["r²SCAN+rVV10 relaxation, perturbation theory with a field and Allen–Feldman sums in our DFT code, 6 runs (100 to 103 atoms): 665 to 786 s each on 16 vCPUs (AMD EPYC, Intel Xeon)."]}